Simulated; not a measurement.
{"formula": "CaMgAgIn", "space_group": "F-43m", "property": "relaxed structure and formation energy", "method": {"name": "r²SCAN", "program": "dft", "known_error": "On alloys and other crystals with few anions or none in our tests, it missed measured formation enthalpies by 0.05 eV per atom and volumes by 1.5% on average. Its competing phases and elements may have used any of our builds. Put on one zero, their energies agreed within 0.13 meV per atom in nine of ten, but about one magnetic run in fifty ended in another state."}, "notes": ["A learned potential took the relaxation's first steps, and DFT finished it. No distortion of lower symmetry was looked for, except any that an order of spins or orbitals brings, so the crystal may be unstable against one.", "The hull is built from a list of measured and predicted phases of these elements, in the same method. Most of those were relaxed by a learned potential and then loosely by DFT, which in a few left the potential's cell as it was.", "In our tests the cohesive energies of 22 transition metals missed by 0.4 eV per atom on average, and a compound carries its elements' errors in proportion.", "The states at the Fermi level are averaged over about 0.1 eV.", "Our list of phases has no other structure of this formula, so none was compared."], "structure": {"cell": {"a": 7.176}, "sites": [["Ca", "4a", 0, 0, 0], ["Mg", "4b", 0.5, 0.5, 0.5], ["Ag", "4c", 0.25, 0.25, 0.25], ["In", "4d", 0.75, 0.75, 0.75]], "relaxed_in": "r²SCAN", "before_relaxation": {"source": "a calculated one from the Alexandria database", "space_group": "F-43m", "cell": {"a": 7.217}, "sites": [["Ca", "4a", 0, 0, 0], ["Mg", "4b", 0.5, 0.5, 0.5], ["Ag", "4c", 0.25, 0.25, 0.25], ["In", "4d", 0.75, 0.75, 0.75]]}}, "values": {"formation_energy_eV_per_atom": -0.311, "energy_above_hull_meV_per_atom": 88, "cohesive_energy_eV_per_atom": 2.58, "band_gap_eV": 0.0, "states_at_fermi_level_per_eV_per_atom": 0.48, "unenhanced_sommerfeld_coefficient_mJ_per_K2_per_mol_of_atoms": 1.14, "density_g_per_cm3": 5.16, "volume_Å3_per_atom": 23.1, "magnetic_order": "none", "dimensions_of_bonding": 3, "is_polar": false, "nearest_neighbours_Å": {"Ca–Ag": 3.11, "Ca–In": 3.11, "Mg–Ag": 3.11}, "neighbours": {"Ca": "4 Ag at 3.11 Å, 4 In at 3.11 Å and 6 Mg at 3.59 Å", "Mg": "4 Ag at 3.11 Å, 4 In at 3.11 Å and 6 Ca at 3.59 Å", "Ag": "4 Mg at 3.11 Å, 4 Ca at 3.11 Å and 6 In at 3.59 Å", "In": "4 Ca at 3.11 Å, 4 Mg at 3.11 Å and 6 Ag at 3.59 Å"}, "lowest_mixture_of_other_formulas": [{"formula": "MgAg", "space_group": "Pm-3m", "share_of_atoms": 0.5, "formation_energy_eV_per_atom": -0.211, "structure_is_from": "the Materials Project"}, {"formula": "CaIn", "space_group": "I4/mmm", "share_of_atoms": 0.5, "formation_energy_eV_per_atom": -0.586, "structure_is_from": "the Materials Project"}], "energy_above_that_mixture_meV_per_atom": 88}, "notes_on_the_results": {"notes": ["The formation energy is relative to fcc Ca, hcp Mg, fcc Ag and tetragonal In.", "No lower state came from starting with parallel or opposed spins."]}, "run_times": {"relaxation_and_ground_state": ["The learned potential PET-MAD, first guess at the structure, which DFT may not use (4 atoms): 12 s on 4 vCPUs (AMD EPYC).", "r²SCAN single point, 8 runs: from 4 s (4 atoms, 8×8×8 k-mesh, light settings) to 27 s (8 atoms, 256 k-points, spin-polarised, light settings) on 4 vCPUs, summing to 91 s.", "r²SCAN relaxation, 2 runs (4 atoms, 4 steps): 10 s (432 k-points) and 17 s (13×13×13 k-mesh) on 4 vCPUs (AMD EPYC).", "r²SCAN single point with band energies (4 atoms, 8×8×8 k-mesh, bands at 96 k-points): 14 s on 4 vCPUs (Intel Xeon).", "Together these used 9.6 vCPU-minutes."]}}